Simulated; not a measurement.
{"formula": "C12H14N2O4S", "space_group": "Pc", "property": "refractive index and optical absorption", "method": {"name": "r²SCAN+rVV10 by independent particles, moved to HSE06's gap, without excitons, local fields, phonons or spin–orbit coupling", "program": "dft", "known_error": "In our tests on three crystals of molecules or rare-gas atoms the refractive index was 6 to 9% too high, partly because their relaxed cells are denser than the measured ones."}, "notes": ["Local fields, which are strong in a molecule or a molecular ion, would lower the index most along its bonds, and can halve the birefringence, though they hardly changed a carbonate's.", "The onsets rest on HSE06's gap, which is too narrow in such crystals, and leave out excitons, which lower a real edge and so take back much of that error, or reverse it. In our two tests, that gap lay 0.3 and 0.4 eV above the measured edge of absorption.", "Coordinates of k are in the reciprocal axes of the conventional cell.", "The remaining notes are on the crystal's structure and ground state.", "In a crystal of molecules, the gap in r²SCAN+rVV10 was typically 35 to 45% narrower than by G₀W₀ in our tests."], "structure": {"cell": {"a": 9.617, "b": 4.675, "c": 14.451, "beta": 107.47}, "sites": [["C", "2a", 0, -0.0248, 0], ["C", "2a", 0.054, 0.2532, 0.151], ["C", "2a", 0.2511, 0.3859, 0.6879], ["C", "2a", 0.3264, 0.1638, 0.8563], ["C", "2a", 0.3351, 0.1837, 0.7618], ["C", "2a", 0.4122, 0.0284, 0.4223], ["C", "2a", 0.4327, 0.0031, 0.7346], ["C", "2a", 0.5104, 0.2033, 0.3943], ["C", "2a", 0.5184, 0.1886, 0.2991], ["C", "2a", 0.597, 0.4133, 0.5508], ["C", "2a", 0.8697, 0.1099, 0.9257], ["C", "2a", 0.9153, 0.3267, 0.8641], ["H", "2a", 0.0743, 0.1172, 0.4642], ["H", "2a", 0.1145, 0.4959, 0.7706], ["H", "2a", 0.1605, 0.3029, 0.0536], ["H", "2a", 0.2535, 0.2991, 0.881], ["H", "2a", 0.4021, 0.0404, 0.4948], ["H", "2a", 0.4386, 0.0151, 0.6611], ["H", "2a", 0.4877, 0.4677, 0.5532], ["H", "2a", 0.5917, 0.3331, 0.2782], ["H", "2a", 0.6334, 0.2134, 0.59], ["H", "2a", 0.6736, 0.4174, 0.0836], ["H", "2a", 0.7963, 0.2138, 0.9605], ["H", "2a", 0.8043, 0.0536, 0.378], ["H", "2a", 0.8479, 0.4299, 0.2556], ["H", "2a", 0.9628, 0.1943, 0.5387], ["O", "2a", 0.0408, 0.4095, 0.8797], ["O", "2a", 0.2776, 0.4157, 0.6099], ["O", "2a", 0.6015, 0.3908, 0.453], ["O", "2a", 0.8064, 0.4238, 0.7912], ["N", "2a", 0.0824, 0.182, 0.0699], ["N", "2a", 0.141, 0.4598, 0.2088], ["S", "2a", 0.9195, 0.0963, 0.1863]], "relaxed_in": "r²SCAN+rVV10", "starting_structure": "a measured one from the Crystallography Open Database"}, "values": {"refractive_index_at_long_wavelengths": 1.78, "electronic_permittivity": 3.18, "refractive_index_at_589_nm": 1.84, "refractive_index_at_589_nm_by_polarisation": {"along b": 1.8, "perpendicular to the bc plane": 1.83, "along c": 1.91}, "birefringence_at_long_wavelengths": 0.106, "birefringence_at_589_nm": 0.11, "abbe_number": 16, "onset_of_direct_absorption_at_1_per_μm_eV": 3.95, "onset_above_band_gap_eV": 0.17, "onset_of_direct_absorption_at_10_per_μm_eV": 3.95, "direct_absorption_at_589_nm_per_μm": 0, "efficiency_of_an_ideal_solar_cell_0.5_μm_thick_by_direct_absorption_percent": 0.0}, "ground_state": {"method": "r²SCAN+rVV10", "program": "dft", "energy_above_hull_meV_per_atom": 179, "magnetic_order": "none"}, "notes_on_the_results": {"notes": ["Every transition is moved up by 0.75 eV, which makes the least direct gap 3.95 eV, as in HSE06. The band gap in HSE06 is 3.78 eV, and without phonons nothing is absorbed between the two.", "The transition across r²SCAN+rVV10's least direct gap, at the zone-boundary point k = (0, 0.5, 0), is allowed: its Kane energy 2|p|²/m is 1.61 eV, as a mean over polarisations. That is summed over the 2 transitions within about 0.03 eV of the lowest. Another strong transition lies only 0.08 eV higher, and isn't counted.", "The polarisations' onsets lie close together: their spread, from where one reaches 1 per μm to where all do, is 0.01 eV.", "Up to 11 eV, the mean ε₂, smoothed by 0.1 eV, has 5 peaks, of which the lowest in energy and the most prominent are 4.9 at 4.2 eV, 2.5 at 5.3 eV, 1.9 at 6.0 eV and 2.3 at 8.0 eV.", "The remaining notes are on the crystal's structure and ground state.", "Its volume ends 7% smaller than in the measured structure from which it began. The calculation leaves out thermal and zero-point expansion."]}, "run_times": {"this_property": ["HSE06 single point with band energies (66 atoms, 12 k-points, bands at 6 k-points): 1.7 min on 16 vCPUs (Intel Xeon).", "r²SCAN+rVV10 single point with independent-particle optics (66 atoms, 24 k-points, 12-point k-mesh for the optics, 256 bands, k·p interpolation between the k-points): 79 s on 16 vCPUs (Intel Xeon).", "r²SCAN+rVV10 single point with independent-particle optics (66 atoms, 24 k-points, 1 k-point for the optics, 91 empty bands): 28 s on 16 vCPUs (AMD EPYC).", "Together these used 56 vCPU-minutes."]}}